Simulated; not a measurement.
{"formula": "MgCrIr4Ga2", "space_group": "P4/mmm", "property": "altermagnetism and spin splitting", "method": {"name": "r²SCAN", "program": "dft", "known_error": "Its classing of a given order agreed with a second analysis for all 137 antiferromagnets in our tests, so it is as sure as the calculated order and structure."}, "notes": ["In the calculated order, spins are opposed in half of the Cr–Cr pairs at 4.28 Å and in all at 6.04 Å. The real crystal's pattern can be another.", "The values leave out spin–orbit coupling.", "The remaining notes are on the crystal's structure and ground state.", "r²SCAN can give a metal moments that are too large, or that the real one lacks, and can choose the wrong order."], "structure": {"cell": {"a": 4.285, "c": 6.04}, "sites": [["Mg", "1a", 0, 0, 0], ["Cr", "1d", 0.5, 0.5, 0.5], ["Ir", "4i", 0, 0.5, 0.2568], ["Ga", "1b", 0, 0, 0.5], ["Ga", "1c", 0.5, 0.5, 0]], "relaxed_in": "r²SCAN", "starting_structure": "a calculated one from the Open Quantum Materials Database"}, "values": {"is_altermagnet": false, "largest_spin_moment_within_a_sphere_μB": 2.51}, "ground_state": {"method": "r²SCAN", "program": "dft", "energy_above_hull_meV_per_atom": 0, "magnetic_order": "antiferromagnetic"}, "notes_on_the_results": {"notes": ["It isn't an altermagnet, since a translation takes one spin's atoms to the other's, which makes the two spins' bands the same at every k-point. None of the orders that were searched is one."]}}